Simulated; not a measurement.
{"material": "amorphous SiO₂/largely crystalline HfO₂ with an oxide layer of 50% Ba and 50% Sr", "family": "dipole layers between amorphous silica and largely crystalline hafnia", "design": {"dopant": "Ba", "codopant": "Sr", "share": 50}, "added_cations_1e14_per_cm2": {"Ba": 3.63, "Sr": 3.63}, "method": "Learned potentials made this structure. NEP89 quenched the two films, and PET-MAD relaxed them, and then, with every mass set to 25 u, melted the middle of the stack at 5000 K, held it at 3200 K for 4.5 ps, cooled it to 1400 K in 9 ps and then to 100 K, and relaxed it. r²SCAN at 500 eV (PAW, Γ point, dipole correction) then relaxed it for up to 12 steps, towards 0.12 eV/Å. Atoms tagged 0 stayed where the potentials put them, and those tagged 2 moved as one body. The undoped stacks' and crystalline oxides' values were calculated beforehand in the DFT code, with the same PAW files. A threshold shift is the vacuum step of a blank, which is the same stack with a layer of HfO₂, less this stack's.", "check_against_measurements": "This method missed its check: for six elements, differences between mean shifts were 0.32 V off, where 0.25 was allowed and predicting no change gives 0.44. That supports a large change's direction, and not its size. The other quantities are unchecked. No measured shift was compared for Ba. Measured with Sr alone, in other stacks: the most negative of five caps of unknown dose (Kirsch et al., Applied Physics Letters, 2008), whose shifts were 0.25 to 0.6 V in size (Sivasubramani et al., VLSI Symposium 2007).", "limits": "There is no silicon channel, gate metal or fixed charge, and the layer was put at the interface by hand. The potentials have no explicit long-range electrostatics. PET-MAD's energies favour large dipoles more than r²SCAN's do, so it probably exaggerates differences between layers. The slab's free faces can set its gap. The melt's height is fixed by an assumed volume for each oxide, which the added thickness mostly repeats.", "note": "This is one small glass. Its step scatters from glass to glass by 0.6 to 1.2 V, depending on the layer, so only the mean of many is a prediction. A state's shares are as the DFT code divides it among the atoms, and another division would give other shares.", "zero_of_the_shifts": "The blank only adds HfO₂ to HfO₂, which should shift nothing, yet its vacuum step lies 0.26 ± 0.05 V from that of the stack with no layer, for an unknown cause. So the zero of these shifts is unsure by about that much, and those from the blank were mostly more negative than the measured ones.", "threshold_shift_of_all_cells_V": {"mean": -1.174, "standard_error": 0.09, "cells": 127, "mean_from_the_stack_with_no_layer": -0.912}, "r2SCAN": {"vacuum_step_hafnia_less_silica_eV": -0.187, "slab_gap_eV": 3.421, "highest_filled_state_shares": {"O": 0.92, "Si": 0.0, "Hf": 0.01, "Sr": 0.01, "Ba": 0.05}, "lowest_empty_state_shares": {"O": 0.67, "Si": 0.16, "Hf": 0.01, "Sr": 0.05, "Ba": 0.11}, "threshold_shift_V": -0.829, "largest_force_left_eV_per_angstrom": 0.093, "dopants": {"Ba": {"effective_coordination_number": 4.55, "oxygen_bond_angstrom": 2.673, "share_of_its_oxygens_on_Si": 0.74, "share_of_its_oxygens_on_Hf": 0.21}, "Sr": {"effective_coordination_number": 5.02, "oxygen_bond_angstrom": 2.501, "share_of_its_oxygens_on_Si": 0.4, "share_of_its_oxygens_on_Hf": 0.65}}, "Si_O_Si_bridges": 43, "oxygens_on_one_Si": 10, "O_O_bonds": 0}, "structure_from_the_learned_potentials": {"cell_angstrom": [10.5, 10.5, 30.0], "elements": "O Si O O O Si Si Si Si O O Si O O O O Si O O O O O O Si O Si O O O O O Si O O O O Si O O Si O O Si O Si Si O O O Si Si Si Si O Si Si O Si O O O Si Si O O O O O O O O O O Hf O O O Hf Hf Hf O O O Hf O O O O Hf Hf Hf Hf O Hf Hf O O O O O Hf Hf O O O Hf Hf Hf O O O O O O O Hf O O O O O O O Hf O O Hf Hf Hf O O Hf O O O O Hf O O O O O O Hf Sr Ba Sr Ba O O O Sr O O Ba O Ba O Sr O", "tags": "1001110111111100000110001101011101111010101110000101000111010000011100012222111221212111111121221122212122212222111211122112121221112211221122121111111111111111", "positions_angstrom": [[2.994, 1.424, 12.312], [4.524, 10.298, 6.101], [1.972, 4.996, 6.647], [3.254, 0.008, 10.068], [3.872, 2.544, 10.005], [4.208, 2.443, 15.896], [3.104, 3.962, 7.217], [9.93, 6.124, 12.244], [5.814, 8.732, 11.4], [0.671, 8.378, 10.873], [4.741, 3.599, 14.792], [0.257, 8.726, 12.458], [5.162, 2.686, 17.185], [7.49, 2.767, 10.469], [4.598, 0.019, 7.739], [3.506, 0.895, 5.438], [0.924, 6.164, 7.112], [7.426, 4.479, 6.494], [9.435, 8.549, 8.811], [9.622, 7.602, 12.933], [7.478, 8.92, 11.461], [1.912, 10.171, 7.043], [0.801, 6.593, 8.682], [9.848, 1.529, 6.445], [8.813, 5.0, 12.691], [6.035, 3.99, 13.94], [3.828, 8.836, 5.877], [7.769, 0.997, 12.296], [4.62, 3.964, 6.55], [9.982, 2.957, 13.877], [1.76, 3.86, 10.821], [10.399, 7.493, 9.711], [3.237, 8.404, 8.396], [5.456, 1.019, 11.119], [0.828, 5.689, 12.826], [7.474, 3.901, 14.682], [3.818, 1.255, 10.961], [7.57, 10.186, 7.694], [6.085, 2.982, 12.684], [2.565, 8.672, 6.921], [1.35, 8.901, 13.574], [9.697, 3.078, 6.852], [6.642, 1.95, 11.622], [5.361, 7.187, 11.384], [5.529, 5.646, 11.636], [2.15, 1.126, 6.321], [9.974, 0.565, 7.758], [9.91, 5.659, 6.728], [6.497, 2.114, 7.081], [3.202, 4.002, 10.187], [7.138, 0.727, 6.511], [8.418, 10.214, 11.544], [8.919, 4.444, 7.2], [8.658, 4.427, 8.819], [4.135, 9.626, 9.024], [7.311, 4.211, 9.721], [5.418, 9.145, 9.87], [9.047, 4.225, 14.132], [6.092, 4.233, 8.696], [9.842, 10.098, 12.295], [2.488, 2.455, 7.217], [8.942, 10.105, 8.577], [6.124, 3.7, 7.153], [1.508, 7.546, 6.438], [8.492, 1.073, 5.666], [6.888, 5.254, 10.848], [8.78, 0.272, 10.046], [9.646, 6.369, 10.634], [3.309, 4.565, 8.682], [6.03, 0.002, 5.565], [0.724, 1.404, 5.588], [4.186, 4.848, 11.219], [3.654, 2.834, 22.744], [5.404, 3.951, 23.025], [0.157, 5.361, 22.544], [5.397, 5.322, 24.494], [1.626, 6.568, 19.928], [7.318, 0.174, 20.427], [7.323, 5.65, 20.454], [7.157, 1.368, 24.135], [7.154, 0.111, 22.553], [6.911, 1.87, 19.339], [1.903, 0.071, 24.507], [5.469, 3.329, 19.029], [7.151, 8.085, 22.736], [10.33, 1.339, 18.518], [1.927, 9.324, 20.883], [0.194, 8.938, 18.765], [2.236, 8.275, 18.928], [3.457, 0.333, 20.475], [0.154, 5.299, 20.425], [8.042, 5.009, 16.903], [3.642, 5.362, 22.544], [8.933, 2.757, 19.118], [8.907, 3.949, 23.028], [8.9, 5.324, 24.495], [1.707, 1.356, 20.463], [4.18, 2.034, 19.704], [8.909, 0.072, 24.505], [5.404, 0.072, 24.508], [5.401, 9.202, 23.035], [3.465, 5.605, 20.414], [3.651, 0.11, 22.551], [4.053, 7.37, 19.663], [0.156, 2.834, 22.746], [3.647, 6.613, 24.129], [1.904, 3.952, 23.032], [0.144, 0.159, 20.239], [0.156, 0.112, 22.547], [0.15, 8.086, 22.739], [5.408, 2.514, 24.555], [1.896, 7.765, 24.559], [5.48, 8.439, 16.691], [7.585, 9.758, 18.636], [6.718, 7.076, 19.191], [3.655, 1.365, 24.135], [4.02, 4.83, 18.661], [8.983, 6.704, 17.483], [7.338, 4.438, 18.845], [1.907, 2.514, 24.562], [5.402, 7.762, 24.557], [2.9, 7.391, 17.278], [2.639, 2.739, 16.074], [7.149, 6.615, 24.124], [10.429, 4.161, 18.847], [7.147, 5.36, 22.54], [4.968, 6.941, 17.754], [8.902, 9.202, 23.031], [0.156, 1.363, 24.135], [8.881, 9.308, 20.85], [9.026, 1.366, 20.678], [8.726, 8.135, 18.895], [7.158, 2.836, 22.741], [8.897, 7.764, 24.556], [3.27, 10.002, 18.659], [8.847, 4.146, 20.916], [1.9, 9.202, 23.032], [3.65, 8.085, 22.745], [5.44, 4.547, 20.839], [1.938, 4.246, 20.895], [1.901, 5.322, 24.506], [8.905, 2.515, 24.562], [9.101, 6.674, 20.328], [0.15, 6.616, 24.129], [5.438, 0.104, 17.599], [9.731, 0.946, 15.952], [1.971, 2.84, 18.524], [7.086, 8.021, 14.771], [9.424, 5.296, 15.285], [4.543, 0.945, 15.434], [6.232, 5.755, 16.59], [3.419, 10.084, 13.891], [5.413, 9.983, 20.81], [9.082, 9.124, 15.625], [2.257, 3.841, 13.582], [5.286, 9.307, 12.772], [10.305, 2.496, 11.194], [8.55, 3.039, 17.114], [0.198, 7.45, 15.64], [5.764, 5.448, 13.254]]}, "structure_after_r2SCAN": {"cell_angstrom": [10.5, 10.5, 30.0], "elements": "O Si O O O Si Si Si Si O O Si O O O O Si O O O O O O Si O Si O O O O O Si O O O O Si O O Si O O Si O Si Si O O O Si Si Si Si O Si Si O Si O O O Si Si O O O O O O O O O O Hf O O O Hf Hf Hf O O O Hf O O O O Hf Hf Hf Hf O Hf Hf O O O O O Hf Hf O O O Hf Hf Hf O O O O O O O Hf O O O O O O O Hf O O Hf Hf Hf O O Hf O O O O Hf O O O O O O Hf Sr Ba Sr Ba O O O Sr O O Ba O Ba O Sr O", "tags": "1001110111111100000110001101011101111010101110000101000111010000011100012222111221212111111121221122212122212222111211122112121221112211221122121111111111111111", "positions_angstrom": [[3.002, 1.422, 12.334], [4.524, 10.298, 6.101], [1.972, 4.996, 6.647], [3.264, -0.003, 10.077], [3.846, 2.524, 9.996], [4.312, 2.524, 15.82], [3.104, 3.962, 7.217], [10.004, 6.15, 12.211], [5.814, 8.732, 11.367], [0.701, 8.41, 10.836], [4.817, 3.744, 14.781], [0.299, 8.762, 12.423], [5.156, 2.808, 17.171], [7.488, 2.763, 10.46], [4.598, 0.019, 7.739], [3.506, 0.895, 5.438], [0.924, 6.164, 7.112], [7.426, 4.479, 6.494], [9.435, 8.549, 8.811], [9.676, 7.626, 12.902], [7.48, 8.924, 11.463], [1.912, 10.171, 7.043], [0.801, 6.593, 8.682], [9.848, 1.529, 6.445], [8.93, 4.982, 12.633], [6.113, 4.077, 13.912], [3.828, 8.836, 5.877], [7.774, 1.002, 12.296], [4.62, 3.964, 6.55], [10.064, 2.982, 13.888], [1.772, 3.868, 10.826], [10.414, 7.512, 9.704], [3.237, 8.404, 8.396], [5.453, 1.043, 11.139], [0.932, 5.777, 12.753], [7.56, 3.977, 14.629], [3.816, 1.249, 10.979], [7.57, 10.186, 7.694], [6.125, 3.028, 12.683], [2.565, 8.672, 6.921], [1.409, 8.96, 13.518], [9.697, 3.078, 6.852], [6.647, 1.965, 11.633], [5.342, 7.195, 11.282], [5.553, 5.672, 11.597], [2.15, 1.126, 6.321], [9.974, 0.565, 7.758], [9.91, 5.659, 6.728], [6.497, 2.114, 7.081], [3.213, 3.996, 10.187], [7.138, 0.727, 6.511], [8.419, 10.22, 11.536], [8.919, 4.444, 7.2], [8.658, 4.427, 8.819], [4.135, 9.626, 9.024], [7.316, 4.208, 9.719], [5.448, 9.177, 9.836], [9.136, 4.264, 14.109], [6.092, 4.233, 8.696], [9.856, 10.113, 12.262], [2.488, 2.455, 7.217], [8.942, 10.105, 8.577], [6.124, 3.7, 7.153], [1.508, 7.546, 6.438], [8.492, 1.073, 5.666], [6.922, 5.272, 10.829], [8.764, 0.279, 10.035], [9.659, 6.4, 10.618], [3.309, 4.565, 8.682], [6.03, 0.002, 5.565], [0.724, 1.404, 5.588], [4.226, 4.828, 11.206], [3.845, 3.122, 22.629], [5.596, 4.239, 22.91], [0.349, 5.649, 22.428], [5.589, 5.61, 24.379], [1.806, 6.828, 19.798], [7.51, 0.413, 20.315], [7.511, 5.905, 20.34], [7.348, 1.656, 24.02], [7.346, 0.399, 22.438], [7.088, 2.097, 19.227], [2.094, 0.359, 24.392], [5.639, 3.548, 18.956], [7.343, 8.373, 22.621], [10.53, 1.584, 18.446], [2.112, 9.575, 20.753], [0.372, 9.183, 18.622], [2.41, 8.53, 18.789], [3.654, 0.568, 20.366], [0.346, 5.556, 20.308], [8.203, 5.2, 16.837], [3.834, 5.65, 22.428], [9.116, 2.997, 19.041], [9.099, 4.237, 22.913], [9.092, 5.612, 24.38], [1.898, 1.596, 20.368], [4.362, 2.322, 19.735], [9.101, 0.36, 24.39], [5.596, 0.36, 24.393], [5.593, 9.49, 22.92], [3.644, 5.863, 20.301], [3.842, 0.398, 22.436], [4.22, 7.627, 19.522], [0.348, 3.122, 22.631], [3.839, 6.901, 24.014], [2.096, 4.24, 22.917], [0.338, 0.408, 20.151], [0.347, 0.4, 22.432], [0.342, 8.374, 22.624], [5.599, 2.802, 24.44], [2.088, 8.053, 24.443], [5.59, 8.614, 16.543], [7.794, 10.003, 18.506], [6.88, 7.297, 19.055], [3.847, 1.653, 24.02], [4.233, 5.105, 18.536], [9.155, 6.896, 17.374], [7.511, 4.656, 18.755], [2.098, 2.802, 24.447], [5.594, 8.05, 24.442], [3.014, 7.605, 17.141], [2.72, 2.721, 15.951], [7.341, 6.903, 24.009], [10.613, 4.404, 18.734], [7.338, 5.648, 22.424], [5.125, 7.12, 17.645], [9.094, 9.49, 22.916], [0.348, 1.651, 24.02], [9.07, 9.556, 20.725], [9.207, 1.616, 20.586], [8.931, 8.374, 18.754], [7.35, 3.123, 22.626], [9.089, 8.052, 24.441], [3.455, 10.27, 18.523], [9.038, 4.41, 20.801], [2.092, 9.49, 22.917], [3.841, 8.373, 22.63], [5.622, 4.815, 20.72], [2.128, 4.515, 20.77], [2.092, 5.61, 24.39], [9.097, 2.803, 24.447], [9.287, 6.925, 20.181], [0.342, 6.904, 24.014], [5.661, 0.263, 17.491], [9.886, 1.061, 15.989], [2.16, 3.056, 18.445], [7.225, 8.13, 14.691], [9.548, 5.391, 15.19], [4.784, 1.084, 15.311], [6.403, 5.939, 16.472], [3.501, 10.104, 13.992], [5.608, 10.214, 20.69], [9.208, 9.255, 15.554], [2.346, 3.92, 13.554], [5.263, 9.298, 12.729], [10.321, 2.489, 11.264], [8.707, 3.227, 17.033], [0.338, 7.578, 15.572], [5.837, 5.522, 13.206]]}, "run_times": ["melt and quench of 2 cells with the learned potential PET-MAD, 64 runs (160 atoms): 2,020 to 5,320 s each on 4 vCPUs (AMD EPYC, Intel Xeon).", "r²SCAN relaxation, 127 runs (160 atoms): 115 to 1,219 s each on 16 vCPUs (AMD EPYC, Intel Xeon).", "HSE06 single point, 4 runs (160 atoms): 393 to 486 s each on 16 vCPUs (AMD EPYC)."]}